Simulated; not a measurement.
{"formula": "FeCo10B3", "space_group": "Fm-3m", "property": "Bader charges", "method": {"name": "r²SCAN, with Bader's analysis of the density", "program": "our DFT code", "known_error": "In our tests on over 100 crystals, our DFT code's and VASP's mean charges of an element differed by 0.01 e in the median, and by about 0.3 e at most, in perchlorates, where our DFT code's match a calculation with all the electrons."}, "notes": ["Sites are numbered by element in the order of the structure's list, and are given only where an element's atoms differ by 0.05 e or more.", "A Bader charge is not an oxidation state: in a salt it's usually smaller, and in an alloy it also counts how the atoms share the space.", "Our own script averages the atoms' charges, and gives any maximum of the density on a bond between two like atoms of a non-metal or metalloid to those atoms.", "Electrons between the atoms, as in an electride, count as an atom's unless the density has a maximum there.", "The remaining notes are on the crystal's structure and ground state.", "r²SCAN puts the magnetic metals Cr, Fe and Co too low in energy beside many of their compounds, so one that has been made can seem unstable, most of all where that element is among its competing phases.", "r²SCAN can give a metal moments that are too large, or that the real one lacks, and can choose the wrong order."], "values": {"mean_charges_e": {"Fe": 0.52, "Co": 0.1, "B": -0.52}, "charges_of_unlike_sites_e": {"Co1": 0.05, "Co2": 0.14}, "mean_basin_volumes_Å3": {"Fe": 10.7, "Co": 10.5, "B": 7.5}}, "structure": {"cell": {"a": 10.345}, "sites": [["Fe", "8c", 0.25, 0.25, 0.25], ["Co", "32f", 0.3804, 0.3804, 0.3804], ["Co", "48h", 0, 0.1686, 0.1686], ["B", "24e", 0.2785, 0, 0]], "relaxed_in": "r²SCAN", "starting_structure": "a calculated one from the Alexandria database"}, "ground_state": {"method": "r²SCAN", "program": "our DFT code", "energy_above_hull_meV_per_atom": 71, "magnetic_order": "ferromagnetic"}, "run_times": {"this_property": ["Our DFT code, r²SCAN single point with Bader charges (28 atoms, 7×7×7 k-mesh, spin-polarised): 73 s on 16 vCPUs (AMD EPYC)."]}}